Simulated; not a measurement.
{"series": "on amorphous SiO₂ with 4.1 OH per nm²: first MMe₃ binds at O–H and loses Me as CH₄; then the grafted group loses Me as CH₄ to another O–H; and in this step H₂O replaces the grafted group's Me with OH, releasing CH₄", "what_changes": "the central atom M", "about": "These values are gathered from the members' own records, and the series may have further members that aren't given here. A pair of members is compared in the methods that have both. The methods disagree on it if two put it in opposite orders, each by more than any stated margin, and it's otherwise too close to tell if one is within that margin. Signs are counted likewise. A percentage is null where the mean size is within the margin. Agreement between methods doesn't show that they're right.", "quantities": [{"quantity": "the barrier from the lowest earlier minimum on the surface to the saddle, in eV", "methods_and_checks": [{"for": ["Al"], "about": "Plane-wave PAW DFT on slabs in VASP 6.6.1, with no zero-point terms. A learned potential proposed the structures, r²SCAN+rVV10 converged them, and any other method is a single point on those. This sort of step missed our check against measurements. Against 4 measured apparent activation energies, of silanes with silica's OH and of water with Al–CH₃, with zero-point terms added, r²SCAN+rVV10 was off by 0.27 eV on average (31% of their mean size), and too low in 2. On the same structures the error was 0.26 eV (30%) in HSE06-D3(BJ), 0.28 eV (33%) in rev-vdW-DF2, 0.48 eV (56%) in RPBE. Of 5 differences over 0.3 eV between those cases, r²SCAN+rVV10 had the right sign in 3, and was off by 0.45 eV (55%) on average. One reference was measured in supercritical CO₂, and one is our slope through two measured rates. No barrier of a metal precursor, or on a nitride, was checked. As a rough test of energies, one molecule's ligand exchanges in r²SCAN+rVV10 released this share of a whole cycle's measured heat, which includes the film's condensation: 72% for Al₂O₃. These checks, and any counts of repeated searches, are from calculations in our DFT code, another code. On our DFT code's structures for 81 cases, VASP's barriers and energies differed from that code's by a mean 0.016 eV in r²SCAN+rVV10 (1.4% of their mean size), by 0.009 eV or less in HSE06-D3(BJ) and RPBE (under 1%), and by 0.031 eV in rev-vdW-DF2 (3%). In the 38 quickest of 64 cases that were repeated whole, r²SCAN+rVV10's values differed by a median 0.013 eV (1%). But three of those searches ended with another path or site, and had values up to fourfold, or 1.5 eV, apart. RPBE has no dispersion term, so can put a state that dispersion binds, as it does a large adsorbed molecule, far too high. The methods' agreement is therefore also counted without it."}, {"for": ["Ga", "In"], "about": "Plane-wave PAW DFT on slabs in VASP 6.6.1, with no zero-point terms. A learned potential proposed the structures, r²SCAN+rVV10 converged them, and any other method is a single point on those. This sort of step missed our check against measurements. Against 4 measured apparent activation energies, of silanes with silica's OH and of water with Al–CH₃, with zero-point terms added, r²SCAN+rVV10 was off by 0.27 eV on average (31% of their mean size), and too low in 2. On the same structures the error was 0.26 eV (30%) in HSE06-D3(BJ), 0.28 eV (33%) in rev-vdW-DF2, 0.48 eV (56%) in RPBE. Of 5 differences over 0.3 eV between those cases, r²SCAN+rVV10 had the right sign in 3, and was off by 0.45 eV (55%) on average. One reference was measured in supercritical CO₂, and one is our slope through two measured rates. No barrier of a metal precursor, or on a nitride, was checked. As a rough test of energies, one molecule's ligand exchanges in r²SCAN+rVV10 released this share of a whole cycle's measured heat, which includes the film's condensation: 72% for Al₂O₃. These checks, and any counts of repeated searches, are from calculations in our DFT code, another code. On our DFT code's structures for 81 cases, VASP's barriers and energies differed from that code's by a mean 0.016 eV in r²SCAN+rVV10 (1.4% of their mean size), by 0.009 eV or less in HSE06-D3(BJ) and RPBE (under 1%), and by 0.031 eV in rev-vdW-DF2 (3%). In the 38 quickest of 64 cases that were repeated whole, r²SCAN+rVV10's values differed by a median 0.013 eV (1%). But three of those searches ended with another path or site, and had values up to fourfold, or 1.5 eV, apart. RPBE has no dispersion term, so can put a state that dispersion binds, as it does a large adsorbed molecule, far too high. The methods' agreement is therefore also counted without it. A value “on a cluster” is a hybrid's on the slab, corrected to the named method on a cluster that is cut from it, and so isn't independent of that hybrid's."}], "members": [{"member": "Al", "note": "Its own record lists a doubt. Its first exchange was kept to paired silanols, and so may be at another site than that exchange's own record has. It lies at whichever site of one amorphous patch its own search chose, so a difference from another member can be that of their sites.", "r²SCAN+rVV10": 0.62, "HSE06-D3(BJ)": 0.7, "rev-vdW-DF2": 0.64, "RPBE": 0.65}, {"member": "Ga", "note": "Its first exchange was kept to paired silanols, and so may be at another site than that exchange's own record has. It lies at whichever site of one amorphous patch its own search chose, so a difference from another member can be that of their sites.", "r²SCAN+rVV10": 1.68, "CCSD(T) on a cluster": 1.9, "HSE06-D3(BJ)": 1.76, "rev-vdW-DF2": 1.67, "RPBE": 1.7, "ωB97M-V on a cluster": 1.9}, {"member": "In", "note": "Its first exchange was kept to paired silanols, and so may be at another site than that exchange's own record has. It lies at whichever site of one amorphous patch its own search chose, so a difference from another member can be that of their sites.", "r²SCAN+rVV10": 1.31, "CCSD(T) on a cluster": 1.64, "HSE06-D3(BJ)": 1.5, "rev-vdW-DF2": 1.42, "RPBE": 2.05, "ωB97M-V on a cluster": 1.54}], "agreement": {"margin": 0.03, "all methods but RPBE and CCSD(T) on a cluster and ωB97M-V on a cluster": {"on_each_member's_sign": {"agree": 3, "disagree": 0}, "on_each_pair's_order": {"agree": 3, "disagree": 0}}, "all methods": {"on_each_member's_sign": {"agree": 3, "disagree": 0}, "on_each_pair's_order": {"agree": 2, "disagree": 1}}, "HSE06-D3(BJ) against r²SCAN+rVV10": {"on_each_member's_sign": {"agree": 3, "disagree": 0}, "on_each_pair's_order": {"agree": 3, "disagree": 0}, "mean_difference": 0.117, "mean_absolute_difference_as_percent_of_the_mean_size": 9.7, "mean_absolute_difference_in_changes_between_members_as_percent_of_their_mean_size": 10.4}, "rev-vdW-DF2 against r²SCAN+rVV10": {"on_each_member's_sign": {"agree": 3, "disagree": 0}, "on_each_pair's_order": {"agree": 3, "disagree": 0}, "mean_difference": 0.04, "mean_absolute_difference_as_percent_of_the_mean_size": 3.9, "mean_absolute_difference_in_changes_between_members_as_percent_of_their_mean_size": 11.3}, "RPBE against r²SCAN+rVV10": {"on_each_member's_sign": {"agree": 3, "disagree": 0}, "on_each_pair's_order": {"agree": 2, "disagree": 1}, "mean_difference": 0.263, "mean_absolute_difference_as_percent_of_the_mean_size": 21.9, "mean_absolute_difference_in_changes_between_members_as_percent_of_their_mean_size": 67.9}, "CCSD(T) on a cluster against r²SCAN+rVV10": {"on_each_member's_sign": {"agree": 2, "disagree": 0}, "on_each_pair's_order": {"agree": 1, "disagree": 0}, "mean_difference": 0.275, "mean_absolute_difference_as_percent_of_the_mean_size": 18.4, "mean_absolute_difference_in_changes_between_members_as_percent_of_their_mean_size": 29.7}, "ωB97M-V on a cluster against r²SCAN+rVV10": {"on_each_member's_sign": {"agree": 2, "disagree": 0}, "on_each_pair's_order": {"agree": 1, "disagree": 0}, "mean_difference": 0.225, "mean_absolute_difference_as_percent_of_the_mean_size": 15.1, "mean_absolute_difference_in_changes_between_members_as_percent_of_their_mean_size": 2.7}}}, {"quantity": "the largest rise on the whole way from the reactants to the products, any desorption included, in eV", "methods_and_checks": [{"for": ["Al"], "about": "Plane-wave PAW DFT on slabs in VASP 6.6.1, with no zero-point terms. A learned potential proposed the structures, r²SCAN+rVV10 converged them, and any other method is a single point on those. This sort of step missed our check against measurements. Against 4 measured apparent activation energies, of silanes with silica's OH and of water with Al–CH₃, with zero-point terms added, r²SCAN+rVV10 was off by 0.27 eV on average (31% of their mean size), and too low in 2. On the same structures the error was 0.26 eV (30%) in HSE06-D3(BJ), 0.28 eV (33%) in rev-vdW-DF2, 0.48 eV (56%) in RPBE. Of 5 differences over 0.3 eV between those cases, r²SCAN+rVV10 had the right sign in 3, and was off by 0.45 eV (55%) on average. One reference was measured in supercritical CO₂, and one is our slope through two measured rates. No barrier of a metal precursor, or on a nitride, was checked. As a rough test of energies, one molecule's ligand exchanges in r²SCAN+rVV10 released this share of a whole cycle's measured heat, which includes the film's condensation: 72% for Al₂O₃. These checks, and any counts of repeated searches, are from calculations in our DFT code, another code. On our DFT code's structures for 81 cases, VASP's barriers and energies differed from that code's by a mean 0.016 eV in r²SCAN+rVV10 (1.4% of their mean size), by 0.009 eV or less in HSE06-D3(BJ) and RPBE (under 1%), and by 0.031 eV in rev-vdW-DF2 (3%). In the 38 quickest of 64 cases that were repeated whole, r²SCAN+rVV10's values differed by a median 0.013 eV (1%). But three of those searches ended with another path or site, and had values up to fourfold, or 1.5 eV, apart. RPBE has no dispersion term, so can put a state that dispersion binds, as it does a large adsorbed molecule, far too high. The methods' agreement is therefore also counted without it."}, {"for": ["Ga", "In"], "about": "Plane-wave PAW DFT on slabs in VASP 6.6.1, with no zero-point terms. A learned potential proposed the structures, r²SCAN+rVV10 converged them, and any other method is a single point on those. This sort of step missed our check against measurements. Against 4 measured apparent activation energies, of silanes with silica's OH and of water with Al–CH₃, with zero-point terms added, r²SCAN+rVV10 was off by 0.27 eV on average (31% of their mean size), and too low in 2. On the same structures the error was 0.26 eV (30%) in HSE06-D3(BJ), 0.28 eV (33%) in rev-vdW-DF2, 0.48 eV (56%) in RPBE. Of 5 differences over 0.3 eV between those cases, r²SCAN+rVV10 had the right sign in 3, and was off by 0.45 eV (55%) on average. One reference was measured in supercritical CO₂, and one is our slope through two measured rates. No barrier of a metal precursor, or on a nitride, was checked. As a rough test of energies, one molecule's ligand exchanges in r²SCAN+rVV10 released this share of a whole cycle's measured heat, which includes the film's condensation: 72% for Al₂O₃. These checks, and any counts of repeated searches, are from calculations in our DFT code, another code. On our DFT code's structures for 81 cases, VASP's barriers and energies differed from that code's by a mean 0.016 eV in r²SCAN+rVV10 (1.4% of their mean size), by 0.009 eV or less in HSE06-D3(BJ) and RPBE (under 1%), and by 0.031 eV in rev-vdW-DF2 (3%). In the 38 quickest of 64 cases that were repeated whole, r²SCAN+rVV10's values differed by a median 0.013 eV (1%). But three of those searches ended with another path or site, and had values up to fourfold, or 1.5 eV, apart. RPBE has no dispersion term, so can put a state that dispersion binds, as it does a large adsorbed molecule, far too high. The methods' agreement is therefore also counted without it. A value “on a cluster” is a hybrid's on the slab, corrected to the named method on a cluster that is cut from it, and so isn't independent of that hybrid's."}], "members": [{"member": "Al", "note": "Its own record lists a doubt. Its first exchange was kept to paired silanols, and so may be at another site than that exchange's own record has. It lies at whichever site of one amorphous patch its own search chose, so a difference from another member can be that of their sites.", "r²SCAN+rVV10": 0.62, "HSE06-D3(BJ)": 0.7, "rev-vdW-DF2": 0.64, "RPBE": 0.65}, {"member": "Ga", "note": "Its first exchange was kept to paired silanols, and so may be at another site than that exchange's own record has. It lies at whichever site of one amorphous patch its own search chose, so a difference from another member can be that of their sites.", "r²SCAN+rVV10": 1.68, "CCSD(T) on a cluster": 1.9, "HSE06-D3(BJ)": 1.76, "rev-vdW-DF2": 1.67, "RPBE": 1.7, "ωB97M-V on a cluster": 1.9}, {"member": "In", "note": "Its first exchange was kept to paired silanols, and so may be at another site than that exchange's own record has. It lies at whichever site of one amorphous patch its own search chose, so a difference from another member can be that of their sites.", "r²SCAN+rVV10": 1.31, "CCSD(T) on a cluster": 1.64, "HSE06-D3(BJ)": 1.5, "rev-vdW-DF2": 1.42, "RPBE": 2.05, "ωB97M-V on a cluster": 1.54}], "agreement": {"margin": 0.03, "all methods but RPBE and CCSD(T) on a cluster and ωB97M-V on a cluster": {"on_each_member's_sign": {"agree": 3, "disagree": 0}, "on_each_pair's_order": {"agree": 3, "disagree": 0}}, "all methods": {"on_each_member's_sign": {"agree": 3, "disagree": 0}, "on_each_pair's_order": {"agree": 2, "disagree": 1}}, "HSE06-D3(BJ) against r²SCAN+rVV10": {"on_each_member's_sign": {"agree": 3, "disagree": 0}, "on_each_pair's_order": {"agree": 3, "disagree": 0}, "mean_difference": 0.117, "mean_absolute_difference_as_percent_of_the_mean_size": 9.7, "mean_absolute_difference_in_changes_between_members_as_percent_of_their_mean_size": 10.4}, "rev-vdW-DF2 against r²SCAN+rVV10": {"on_each_member's_sign": {"agree": 3, "disagree": 0}, "on_each_pair's_order": {"agree": 3, "disagree": 0}, "mean_difference": 0.04, "mean_absolute_difference_as_percent_of_the_mean_size": 3.9, "mean_absolute_difference_in_changes_between_members_as_percent_of_their_mean_size": 11.3}, "RPBE against r²SCAN+rVV10": {"on_each_member's_sign": {"agree": 3, "disagree": 0}, "on_each_pair's_order": {"agree": 2, "disagree": 1}, "mean_difference": 0.263, "mean_absolute_difference_as_percent_of_the_mean_size": 21.9, "mean_absolute_difference_in_changes_between_members_as_percent_of_their_mean_size": 67.9}, "CCSD(T) on a cluster against r²SCAN+rVV10": {"on_each_member's_sign": {"agree": 2, "disagree": 0}, "on_each_pair's_order": {"agree": 1, "disagree": 0}, "mean_difference": 0.275, "mean_absolute_difference_as_percent_of_the_mean_size": 18.4, "mean_absolute_difference_in_changes_between_members_as_percent_of_their_mean_size": 29.7}, "ωB97M-V on a cluster against r²SCAN+rVV10": {"on_each_member's_sign": {"agree": 2, "disagree": 0}, "on_each_pair's_order": {"agree": 1, "disagree": 0}, "mean_difference": 0.225, "mean_absolute_difference_as_percent_of_the_mean_size": 15.1, "mean_absolute_difference_in_changes_between_members_as_percent_of_their_mean_size": 2.7}}}, {"quantity": "the saddle's energy from the gas, in eV", "methods_and_checks": [{"for": ["Al"], "about": "Plane-wave PAW DFT on slabs in VASP 6.6.1, with no zero-point terms. A learned potential proposed the structures, r²SCAN+rVV10 converged them, and any other method is a single point on those. This sort of step missed our check against measurements. Against 4 measured apparent activation energies, of silanes with silica's OH and of water with Al–CH₃, with zero-point terms added, r²SCAN+rVV10 was off by 0.27 eV on average (31% of their mean size), and too low in 2. On the same structures the error was 0.26 eV (30%) in HSE06-D3(BJ), 0.28 eV (33%) in rev-vdW-DF2, 0.48 eV (56%) in RPBE. Of 5 differences over 0.3 eV between those cases, r²SCAN+rVV10 had the right sign in 3, and was off by 0.45 eV (55%) on average. One reference was measured in supercritical CO₂, and one is our slope through two measured rates. No barrier of a metal precursor, or on a nitride, was checked. As a rough test of energies, one molecule's ligand exchanges in r²SCAN+rVV10 released this share of a whole cycle's measured heat, which includes the film's condensation: 72% for Al₂O₃. These checks, and any counts of repeated searches, are from calculations in our DFT code, another code. On our DFT code's structures for 81 cases, VASP's barriers and energies differed from that code's by a mean 0.016 eV in r²SCAN+rVV10 (1.4% of their mean size), by 0.009 eV or less in HSE06-D3(BJ) and RPBE (under 1%), and by 0.031 eV in rev-vdW-DF2 (3%). In the 38 quickest of 64 cases that were repeated whole, r²SCAN+rVV10's values differed by a median 0.013 eV (1%). But three of those searches ended with another path or site, and had values up to fourfold, or 1.5 eV, apart. RPBE has no dispersion term, so can put a state that dispersion binds, as it does a large adsorbed molecule, far too high. The methods' agreement is therefore also counted without it."}, {"for": ["Ga", "In"], "about": "Plane-wave PAW DFT on slabs in VASP 6.6.1, with no zero-point terms. A learned potential proposed the structures, r²SCAN+rVV10 converged them, and any other method is a single point on those. This sort of step missed our check against measurements. Against 4 measured apparent activation energies, of silanes with silica's OH and of water with Al–CH₃, with zero-point terms added, r²SCAN+rVV10 was off by 0.27 eV on average (31% of their mean size), and too low in 2. On the same structures the error was 0.26 eV (30%) in HSE06-D3(BJ), 0.28 eV (33%) in rev-vdW-DF2, 0.48 eV (56%) in RPBE. Of 5 differences over 0.3 eV between those cases, r²SCAN+rVV10 had the right sign in 3, and was off by 0.45 eV (55%) on average. One reference was measured in supercritical CO₂, and one is our slope through two measured rates. No barrier of a metal precursor, or on a nitride, was checked. As a rough test of energies, one molecule's ligand exchanges in r²SCAN+rVV10 released this share of a whole cycle's measured heat, which includes the film's condensation: 72% for Al₂O₃. These checks, and any counts of repeated searches, are from calculations in our DFT code, another code. On our DFT code's structures for 81 cases, VASP's barriers and energies differed from that code's by a mean 0.016 eV in r²SCAN+rVV10 (1.4% of their mean size), by 0.009 eV or less in HSE06-D3(BJ) and RPBE (under 1%), and by 0.031 eV in rev-vdW-DF2 (3%). In the 38 quickest of 64 cases that were repeated whole, r²SCAN+rVV10's values differed by a median 0.013 eV (1%). But three of those searches ended with another path or site, and had values up to fourfold, or 1.5 eV, apart. RPBE has no dispersion term, so can put a state that dispersion binds, as it does a large adsorbed molecule, far too high. The methods' agreement is therefore also counted without it. A value “on a cluster” is a hybrid's on the slab, corrected to the named method on a cluster that is cut from it, and so isn't independent of that hybrid's."}], "members": [{"member": "Al", "note": "Its own record lists a doubt. Its first exchange was kept to paired silanols, and so may be at another site than that exchange's own record has. It lies at whichever site of one amorphous patch its own search chose, so a difference from another member can be that of their sites.", "r²SCAN+rVV10": -0.29, "HSE06-D3(BJ)": -0.11, "rev-vdW-DF2": -0.16, "RPBE": 0.3}, {"member": "Ga", "note": "Its first exchange was kept to paired silanols, and so may be at another site than that exchange's own record has. It lies at whichever site of one amorphous patch its own search chose, so a difference from another member can be that of their sites.", "r²SCAN+rVV10": 0.59, "CCSD(T) on a cluster": 0.87, "HSE06-D3(BJ)": 0.76, "rev-vdW-DF2": 0.68, "RPBE": 0.98, "ωB97M-V on a cluster": 0.88}, {"member": "In", "note": "Its first exchange was kept to paired silanols, and so may be at another site than that exchange's own record has. It lies at whichever site of one amorphous patch its own search chose, so a difference from another member can be that of their sites.", "r²SCAN+rVV10": 0.14, "CCSD(T) on a cluster": 0.52, "HSE06-D3(BJ)": 0.43, "rev-vdW-DF2": 0.37, "RPBE": 1.33, "ωB97M-V on a cluster": 0.43}], "agreement": {"margin": 0.03, "all methods but RPBE and CCSD(T) on a cluster and ωB97M-V on a cluster": {"on_each_member's_sign": {"agree": 3, "disagree": 0}, "on_each_pair's_order": {"agree": 3, "disagree": 0}}, "all methods": {"on_each_member's_sign": {"agree": 2, "disagree": 1}, "on_each_pair's_order": {"agree": 2, "disagree": 1}}, "HSE06-D3(BJ) against r²SCAN+rVV10": {"on_each_member's_sign": {"agree": 3, "disagree": 0}, "on_each_pair's_order": {"agree": 3, "disagree": 0}, "mean_difference": 0.213, "mean_absolute_difference_as_percent_of_the_mean_size": 62.7, "mean_absolute_difference_in_changes_between_members_as_percent_of_their_mean_size": 13.6}, "rev-vdW-DF2 against r²SCAN+rVV10": {"on_each_member's_sign": {"agree": 3, "disagree": 0}, "on_each_pair's_order": {"agree": 3, "disagree": 0}, "mean_difference": 0.15, "mean_absolute_difference_as_percent_of_the_mean_size": 44.1, "mean_absolute_difference_in_changes_between_members_as_percent_of_their_mean_size": 15.9}, "RPBE against r²SCAN+rVV10": {"on_each_member's_sign": {"agree": 2, "disagree": 1}, "on_each_pair's_order": {"agree": 2, "disagree": 1}, "mean_difference": 0.723, "mean_absolute_difference_as_percent_of_the_mean_size": 212.7, "mean_absolute_difference_in_changes_between_members_as_percent_of_their_mean_size": 90.9}, "CCSD(T) on a cluster against r²SCAN+rVV10": {"on_each_member's_sign": {"agree": 2, "disagree": 0}, "on_each_pair's_order": {"agree": 1, "disagree": 0}, "mean_difference": 0.33, "mean_absolute_difference_as_percent_of_the_mean_size": 90.4, "mean_absolute_difference_in_changes_between_members_as_percent_of_their_mean_size": 22.2}, "ωB97M-V on a cluster against r²SCAN+rVV10": {"on_each_member's_sign": {"agree": 2, "disagree": 0}, "on_each_pair's_order": {"agree": 1, "disagree": 0}, "mean_difference": 0.29, "mean_absolute_difference_as_percent_of_the_mean_size": 79.5, "mean_absolute_difference_in_changes_between_members_as_percent_of_their_mean_size": 0.0}}}, {"quantity": "the adsorption energy, in eV", "methods_and_checks": [{"for": ["Al"], "about": "Plane-wave PAW DFT on slabs in VASP 6.6.1, with no zero-point terms. A learned potential proposed the structures, r²SCAN+rVV10 converged them, and any other method is a single point on those. This sort of step missed our check against measurements. Against 4 measured apparent activation energies, of silanes with silica's OH and of water with Al–CH₃, with zero-point terms added, r²SCAN+rVV10 was off by 0.27 eV on average (31% of their mean size), and too low in 2. On the same structures the error was 0.26 eV (30%) in HSE06-D3(BJ), 0.28 eV (33%) in rev-vdW-DF2, 0.48 eV (56%) in RPBE. Of 5 differences over 0.3 eV between those cases, r²SCAN+rVV10 had the right sign in 3, and was off by 0.45 eV (55%) on average. One reference was measured in supercritical CO₂, and one is our slope through two measured rates. No barrier of a metal precursor, or on a nitride, was checked. As a rough test of energies, one molecule's ligand exchanges in r²SCAN+rVV10 released this share of a whole cycle's measured heat, which includes the film's condensation: 72% for Al₂O₃. These checks, and any counts of repeated searches, are from calculations in our DFT code, another code. On our DFT code's structures for 81 cases, VASP's barriers and energies differed from that code's by a mean 0.016 eV in r²SCAN+rVV10 (1.4% of their mean size), by 0.009 eV or less in HSE06-D3(BJ) and RPBE (under 1%), and by 0.031 eV in rev-vdW-DF2 (3%). In the 38 quickest of 64 cases that were repeated whole, r²SCAN+rVV10's values differed by a median 0.013 eV (1%). But three of those searches ended with another path or site, and had values up to fourfold, or 1.5 eV, apart. RPBE has no dispersion term, so can put a state that dispersion binds, as it does a large adsorbed molecule, far too high. The methods' agreement is therefore also counted without it."}, {"for": ["Ga", "In"], "about": "Plane-wave PAW DFT on slabs in VASP 6.6.1, with no zero-point terms. A learned potential proposed the structures, r²SCAN+rVV10 converged them, and any other method is a single point on those. This sort of step missed our check against measurements. Against 4 measured apparent activation energies, of silanes with silica's OH and of water with Al–CH₃, with zero-point terms added, r²SCAN+rVV10 was off by 0.27 eV on average (31% of their mean size), and too low in 2. On the same structures the error was 0.26 eV (30%) in HSE06-D3(BJ), 0.28 eV (33%) in rev-vdW-DF2, 0.48 eV (56%) in RPBE. Of 5 differences over 0.3 eV between those cases, r²SCAN+rVV10 had the right sign in 3, and was off by 0.45 eV (55%) on average. One reference was measured in supercritical CO₂, and one is our slope through two measured rates. No barrier of a metal precursor, or on a nitride, was checked. As a rough test of energies, one molecule's ligand exchanges in r²SCAN+rVV10 released this share of a whole cycle's measured heat, which includes the film's condensation: 72% for Al₂O₃. These checks, and any counts of repeated searches, are from calculations in our DFT code, another code. On our DFT code's structures for 81 cases, VASP's barriers and energies differed from that code's by a mean 0.016 eV in r²SCAN+rVV10 (1.4% of their mean size), by 0.009 eV or less in HSE06-D3(BJ) and RPBE (under 1%), and by 0.031 eV in rev-vdW-DF2 (3%). In the 38 quickest of 64 cases that were repeated whole, r²SCAN+rVV10's values differed by a median 0.013 eV (1%). But three of those searches ended with another path or site, and had values up to fourfold, or 1.5 eV, apart. RPBE has no dispersion term, so can put a state that dispersion binds, as it does a large adsorbed molecule, far too high. The methods' agreement is therefore also counted without it. A value “on a cluster” is a hybrid's on the slab, corrected to the named method on a cluster that is cut from it, and so isn't independent of that hybrid's."}], "members": [{"member": "Al", "note": "Its own record lists a doubt. Its first exchange was kept to paired silanols, and so may be at another site than that exchange's own record has. It lies at whichever site of one amorphous patch its own search chose, so a difference from another member can be that of their sites.", "r²SCAN+rVV10": -0.91, "HSE06-D3(BJ)": -0.81, "rev-vdW-DF2": -0.8, "RPBE": -0.35}, {"member": "Ga", "note": "Its first exchange was kept to paired silanols, and so may be at another site than that exchange's own record has. It lies at whichever site of one amorphous patch its own search chose, so a difference from another member can be that of their sites.", "r²SCAN+rVV10": -1.09, "CCSD(T) on a cluster": -1.03, "HSE06-D3(BJ)": -1.0, "rev-vdW-DF2": -0.99, "RPBE": -0.72, "ωB97M-V on a cluster": -1.02}, {"member": "In", "note": "Its first exchange was kept to paired silanols, and so may be at another site than that exchange's own record has. It lies at whichever site of one amorphous patch its own search chose, so a difference from another member can be that of their sites.", "r²SCAN+rVV10": -1.17, "CCSD(T) on a cluster": -1.12, "HSE06-D3(BJ)": -1.07, "rev-vdW-DF2": -1.05, "RPBE": -0.72, "ωB97M-V on a cluster": -1.11}], "agreement": {"margin": 0.03, "all methods but RPBE and CCSD(T) on a cluster and ωB97M-V on a cluster": {"on_each_member's_sign": {"agree": 3, "disagree": 0}, "on_each_pair's_order": {"agree": 3, "disagree": 0}}, "all methods": {"on_each_member's_sign": {"agree": 3, "disagree": 0}, "on_each_pair's_order": {"agree": 2, "disagree": 0, "too_close_to_tell": 1}}, "HSE06-D3(BJ) against r²SCAN+rVV10": {"on_each_member's_sign": {"agree": 3, "disagree": 0}, "on_each_pair's_order": {"agree": 3, "disagree": 0}, "mean_difference": 0.0967, "mean_absolute_difference_as_percent_of_the_mean_size": 9.1, "mean_absolute_difference_in_changes_between_members_as_percent_of_their_mean_size": 3.8}, "rev-vdW-DF2 against r²SCAN+rVV10": {"on_each_member's_sign": {"agree": 3, "disagree": 0}, "on_each_pair's_order": {"agree": 3, "disagree": 0}, "mean_difference": 0.11, "mean_absolute_difference_as_percent_of_the_mean_size": 10.4, "mean_absolute_difference_in_changes_between_members_as_percent_of_their_mean_size": 7.7}, "RPBE against r²SCAN+rVV10": {"on_each_member's_sign": {"agree": 3, "disagree": 0}, "on_each_pair's_order": {"agree": 2, "disagree": 0, "too_close_to_tell": 1}, "mean_difference": 0.46, "mean_absolute_difference_as_percent_of_the_mean_size": 43.5, "mean_absolute_difference_in_changes_between_members_as_percent_of_their_mean_size": 73.1}, "CCSD(T) on a cluster against r²SCAN+rVV10": {"on_each_member's_sign": {"agree": 2, "disagree": 0}, "on_each_pair's_order": {"agree": 1, "disagree": 0}, "mean_difference": 0.055, "mean_absolute_difference_as_percent_of_the_mean_size": 4.9, "mean_absolute_difference_in_changes_between_members_as_percent_of_their_mean_size": 12.5}, "ωB97M-V on a cluster against r²SCAN+rVV10": {"on_each_member's_sign": {"agree": 2, "disagree": 0}, "on_each_pair's_order": {"agree": 1, "disagree": 0}, "mean_difference": 0.065, "mean_absolute_difference_as_percent_of_the_mean_size": 5.8, "mean_absolute_difference_in_changes_between_members_as_percent_of_their_mean_size": 12.5}}}, {"quantity": "the reaction energy, in eV", "methods_and_checks": [{"for": ["Al"], "about": "Plane-wave PAW DFT on slabs in VASP 6.6.1, with no zero-point terms. A learned potential proposed the structures, r²SCAN+rVV10 converged them, and any other method is a single point on those. This sort of step missed our check against measurements. Against 4 measured apparent activation energies, of silanes with silica's OH and of water with Al–CH₃, with zero-point terms added, r²SCAN+rVV10 was off by 0.27 eV on average (31% of their mean size), and too low in 2. On the same structures the error was 0.26 eV (30%) in HSE06-D3(BJ), 0.28 eV (33%) in rev-vdW-DF2, 0.48 eV (56%) in RPBE. Of 5 differences over 0.3 eV between those cases, r²SCAN+rVV10 had the right sign in 3, and was off by 0.45 eV (55%) on average. One reference was measured in supercritical CO₂, and one is our slope through two measured rates. No barrier of a metal precursor, or on a nitride, was checked. As a rough test of energies, one molecule's ligand exchanges in r²SCAN+rVV10 released this share of a whole cycle's measured heat, which includes the film's condensation: 72% for Al₂O₃. These checks, and any counts of repeated searches, are from calculations in our DFT code, another code. On our DFT code's structures for 81 cases, VASP's barriers and energies differed from that code's by a mean 0.016 eV in r²SCAN+rVV10 (1.4% of their mean size), by 0.009 eV or less in HSE06-D3(BJ) and RPBE (under 1%), and by 0.031 eV in rev-vdW-DF2 (3%). In the 38 quickest of 64 cases that were repeated whole, r²SCAN+rVV10's values differed by a median 0.013 eV (1%). But three of those searches ended with another path or site, and had values up to fourfold, or 1.5 eV, apart. RPBE has no dispersion term, so can put a state that dispersion binds, as it does a large adsorbed molecule, far too high. The methods' agreement is therefore also counted without it."}, {"for": ["Ga", "In"], "about": "Plane-wave PAW DFT on slabs in VASP 6.6.1, with no zero-point terms. A learned potential proposed the structures, r²SCAN+rVV10 converged them, and any other method is a single point on those. This sort of step missed our check against measurements. Against 4 measured apparent activation energies, of silanes with silica's OH and of water with Al–CH₃, with zero-point terms added, r²SCAN+rVV10 was off by 0.27 eV on average (31% of their mean size), and too low in 2. On the same structures the error was 0.26 eV (30%) in HSE06-D3(BJ), 0.28 eV (33%) in rev-vdW-DF2, 0.48 eV (56%) in RPBE. Of 5 differences over 0.3 eV between those cases, r²SCAN+rVV10 had the right sign in 3, and was off by 0.45 eV (55%) on average. One reference was measured in supercritical CO₂, and one is our slope through two measured rates. No barrier of a metal precursor, or on a nitride, was checked. As a rough test of energies, one molecule's ligand exchanges in r²SCAN+rVV10 released this share of a whole cycle's measured heat, which includes the film's condensation: 72% for Al₂O₃. These checks, and any counts of repeated searches, are from calculations in our DFT code, another code. On our DFT code's structures for 81 cases, VASP's barriers and energies differed from that code's by a mean 0.016 eV in r²SCAN+rVV10 (1.4% of their mean size), by 0.009 eV or less in HSE06-D3(BJ) and RPBE (under 1%), and by 0.031 eV in rev-vdW-DF2 (3%). In the 38 quickest of 64 cases that were repeated whole, r²SCAN+rVV10's values differed by a median 0.013 eV (1%). But three of those searches ended with another path or site, and had values up to fourfold, or 1.5 eV, apart. RPBE has no dispersion term, so can put a state that dispersion binds, as it does a large adsorbed molecule, far too high. The methods' agreement is therefore also counted without it. A value “on a cluster” is a hybrid's on the slab, corrected to the named method on a cluster that is cut from it, and so isn't independent of that hybrid's."}], "members": [{"member": "Al", "note": "Its own record lists a doubt. Its first exchange was kept to paired silanols, and so may be at another site than that exchange's own record has. It lies at whichever site of one amorphous patch its own search chose, so a difference from another member can be that of their sites.", "r²SCAN+rVV10": -1.48, "HSE06-D3(BJ)": -1.35, "rev-vdW-DF2": -1.36, "RPBE": -1.29}, {"member": "Ga", "note": "Its first exchange was kept to paired silanols, and so may be at another site than that exchange's own record has. It lies at whichever site of one amorphous patch its own search chose, so a difference from another member can be that of their sites.", "r²SCAN+rVV10": -0.65, "CCSD(T) on a cluster": -0.6, "HSE06-D3(BJ)": -0.47, "rev-vdW-DF2": -0.54, "RPBE": -0.35, "ωB97M-V on a cluster": -0.5}, {"member": "In", "note": "Its first exchange was kept to paired silanols, and so may be at another site than that exchange's own record has. It lies at whichever site of one amorphous patch its own search chose, so a difference from another member can be that of their sites.", "r²SCAN+rVV10": -0.44, "CCSD(T) on a cluster": -0.3, "HSE06-D3(BJ)": -0.2, "rev-vdW-DF2": -0.29, "RPBE": -0.03, "ωB97M-V on a cluster": -0.3}], "agreement": {"margin": 0.03, "all methods but RPBE and CCSD(T) on a cluster and ωB97M-V on a cluster": {"on_each_member's_sign": {"agree": 3, "disagree": 0}, "on_each_pair's_order": {"agree": 3, "disagree": 0}}, "all methods": {"on_each_member's_sign": {"agree": 2, "disagree": 0, "too_close_to_tell": 1}, "on_each_pair's_order": {"agree": 3, "disagree": 0}}, "HSE06-D3(BJ) against r²SCAN+rVV10": {"on_each_member's_sign": {"agree": 3, "disagree": 0}, "on_each_pair's_order": {"agree": 3, "disagree": 0}, "mean_difference": 0.183, "mean_absolute_difference_as_percent_of_the_mean_size": 21.4, "mean_absolute_difference_in_changes_between_members_as_percent_of_their_mean_size": 10.6}, "rev-vdW-DF2 against r²SCAN+rVV10": {"on_each_member's_sign": {"agree": 3, "disagree": 0}, "on_each_pair's_order": {"agree": 3, "disagree": 0}, "mean_difference": 0.127, "mean_absolute_difference_as_percent_of_the_mean_size": 14.8, "mean_absolute_difference_in_changes_between_members_as_percent_of_their_mean_size": 3.8}, "RPBE against r²SCAN+rVV10": {"on_each_member's_sign": {"agree": 2, "disagree": 0, "too_close_to_tell": 1}, "on_each_pair's_order": {"agree": 3, "disagree": 0}, "mean_difference": 0.3, "mean_absolute_difference_as_percent_of_the_mean_size": 35.0, "mean_absolute_difference_in_changes_between_members_as_percent_of_their_mean_size": 21.2}, "CCSD(T) on a cluster against r²SCAN+rVV10": {"on_each_member's_sign": {"agree": 2, "disagree": 0}, "on_each_pair's_order": {"agree": 1, "disagree": 0}, "mean_difference": 0.095, "mean_absolute_difference_as_percent_of_the_mean_size": 17.4, "mean_absolute_difference_in_changes_between_members_as_percent_of_their_mean_size": 42.9}, "ωB97M-V on a cluster against r²SCAN+rVV10": {"on_each_member's_sign": {"agree": 2, "disagree": 0}, "on_each_pair's_order": {"agree": 1, "disagree": 0}, "mean_difference": 0.145, "mean_absolute_difference_as_percent_of_the_mean_size": 26.6, "mean_absolute_difference_in_changes_between_members_as_percent_of_their_mean_size": 4.8}}}]}